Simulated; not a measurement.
{"formula": "HgMnTe2", "space_group": "R3m", "property": "plasma frequency and Fermi velocity", "method": {"name": "r²SCAN+rVV10", "program": "The DFT code and BoltzTraP2 26.3.1", "known_error": "In our tests on 28 metals, its plasma frequencies missed the measured ones by 13% in the median and were mostly too high, most of all in the magnets Fe and FeSn, at 1.7 and 2.6 times the measured."}, "notes": ["BoltzTraP2 interpolated the bands from 540 irreducible k-points. The sums over the Fermi surface are at 300 K, without spin–orbit coupling. The plasma frequency is Drude's, unscreened. All electrons are taken to have one mean free path λ, which isn't calculated. Correlations that make electrons heavier are left out.", "These are the figures of the magnetic order that is given, and can change much with that order.", "The remaining notes are on the crystal's structure and ground state.", "r²SCAN+rVV10 can give a metal moments that are too large, or that the real one lacks, and can choose the wrong order."], "caution": "The crystal's structure or ground state is in some doubt; see the notes after the results.", "values": {"plasma_frequency_eV": 3.47, "rms_fermi_velocity_1e5_m_per_s": 5.57, "resistivity_times_mean_free_path_1e-16_ohm_m2": 24.4, "lowest_plasma_frequency_eV": 3.33, "highest_plasma_frequency_eV": 3.54, "resistivity_times_mean_free_path_along_best_axis_1e-16_ohm_m2": 23.4, "resistivity_times_mean_free_path_along_worst_axis_1e-16_ohm_m2": 26.8, "spin_polarisation_of_current_percent": 60}, "structure": {"cell": {"a": 3.9, "c": 24.53}, "sites": [["Hg", "3a", 0, 0, 0], ["Mn", "3a", 0, 0, 0.1683], ["Te", "3a", 0, 0, 0.5636], ["Te", "3a", 0, 0, 0.7722]], "relaxed_in": "r²SCAN+rVV10", "starting_structure": "a calculated one from the Alexandria database"}, "ground_state": {"method": "r²SCAN+rVV10", "program": "dft", "energy_above_hull_meV_per_atom": 103, "magnetic_order": "ferromagnetic"}, "notes_on_the_results": {"notes": ["The plasma frequency is 3.54 eV in the ab plane and 3.33 along c, with a root mean square of 3.47.", "The resistivity times λ is 23.4 × 10⁻¹⁶ Ω m² in the ab plane and 26.8 along c, with a harmonic mean of 24.4.", "The mean plasma frequency is 3.11 eV for the majority spin and 1.55 eV for the minority spin, which add in squares. In these sums the two spins have 0.34 and 0.06 states per eV and atom, with root-mean-square velocities of 5.44 and 6.21 × 10⁵ m/s. With one relaxation time, the current's spin polarisation is 60%, in favour of the majority spin.", "The remaining notes are on the crystal's structure and ground state.", "The crystal's relaxation moved far from the starting structure.", "The crystal's strongest bonds, judged by their lengths, formed layers before its relaxation, and now form a three-dimensional network.", "Another structure of this formula, one built by analogy with a form of CdMnTe₂, in space group R3m too but with its atoms arranged differently, lies 80 meV per atom below the crystal."]}, "run_times": {"this_property": ["r²SCAN+rVV10 single point with band energies, 5 runs (4 atoms, 2,704 k-points, spin-polarised): from 19 s (bands at 80 k-points) to 44 s (bands at 540 k-points) on 16 vCPUs, summing to 2.5 min.", "BoltzTraP2, band interpolation and Boltzmann transport, 3 runs (4 atoms, 8 bands): from 7 s (80 irreducible k-points) to 13 s (540 irreducible k-points) on 4 vCPUs, summing to 28 s.", "Together these used 42 vCPU-minutes."]}}